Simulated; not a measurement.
{"material": "amorphous SiO₂/largely crystalline HfO₂ with an oxide layer of 75% Dy and 25% Y", "family": "dipole layers between amorphous silica and largely crystalline hafnia", "design": {"dopant": "Y", "codopant": "Dy", "share": 75}, "added_cations_1e14_per_cm2": {"Dy": 5.44, "Y": 1.81}, "method": "Learned potentials made this structure. NEP89 quenched the two films, and PET-MAD relaxed them, and then, with every mass set to 25 u, melted the middle of the stack at 5000 K, held it at 3200 K for 4.5 ps, cooled it to 1400 K in 9 ps and then to 100 K, and relaxed it. r²SCAN in our DFT code at 500 eV (PAW, Γ point, dipole correction) then relaxed it for up to 12 steps, towards 0.12 eV/Å. Atoms tagged 0 stayed where the potentials put them, and those tagged 2 moved as one body. The undoped stacks' and crystalline oxides' values were calculated beforehand in our DFT code, with the same PAW files. A threshold shift is the vacuum step of a blank, which is the same stack with a layer of HfO₂, less this stack's. The learned potential is poor for open 4f shells, so it melted Y in place of Dy, and only the DFT relaxation tells the two apart. There Dy is trivalent, with its 4f electrons held in the core, so their levels are left out of the gap.", "check_against_measurements": "This method missed its check: for six elements, differences between mean shifts were 0.32 V off, where 0.25 was allowed and predicting no change gives 0.44. That supports a large change's direction, and not its size. The other quantities are unchecked. Measured with Dy alone, in other stacks: about −0.25 V from a 1 nm cap, of which an unknown share reached the interface (Van Elshocht et al., Journal of Vacuum Science and Technology B 27, 209, 2009). Measured with Y alone, in other stacks: −0.14 V for 0.1 nm of its oxide, and −0.22 V for 0.7 nm (Zheng et al., IEEE Transactions on Electron Devices, 2022).", "limits": "There is no silicon channel, gate metal or fixed charge, and the layer was put at the interface by hand. The potentials have no explicit long-range electrostatics. PET-MAD's energies favour large dipoles more than r²SCAN's do, so it probably exaggerates differences between layers. The slab's free faces can set its gap. The melt's height is fixed by an assumed volume for each oxide, which the added thickness mostly repeats.", "note": "This is one small glass. Its step scatters from glass to glass by 0.6 to 1.2 V, depending on the layer, so only the mean of many is a prediction. A state's shares are as our DFT code divides it among the atoms, and another division would give other shares.", "caution": "Some of these results are doubtful; see the notes after them.", "zero_of_the_shifts": "The blank only adds HfO₂ to HfO₂, which should shift nothing, yet its vacuum step lies 0.26 ± 0.05 V from that of the stack with no layer, for an unknown cause. So the zero of these shifts is unsure by about that much, and those from the blank were mostly more negative than the measured ones.", "threshold_shift_of_all_cells_V": {"mean": -0.321, "standard_error": 0.068, "cells": 128, "mean_from_the_stack_with_no_layer": -0.056}, "r2SCAN": {"vacuum_step_hafnia_less_silica_eV": -0.501, "slab_gap_eV": 3.886, "highest_filled_state_shares": {"O": 0.95, "Si": 0.0, "Hf": 0.05, "Y": 0.0, "Dy": 0.0}, "lowest_empty_state_shares": {"O": 0.61, "Si": 0.1, "Hf": 0.02, "Y": 0.05, "Dy": 0.22}, "threshold_shift_V": -1.092, "largest_force_left_eV_per_angstrom": 0.097, "dopants": {"Dy": {"effective_coordination_number": 5.07, "oxygen_bond_angstrom": 2.245, "share_of_its_oxygens_on_Si": 0.7, "share_of_its_oxygens_on_Hf": 0.48}, "Y": {"effective_coordination_number": 5.66, "oxygen_bond_angstrom": 2.26, "share_of_its_oxygens_on_Si": 0.42, "share_of_its_oxygens_on_Hf": 0.75}}, "Si_O_Si_bridges": 37, "oxygens_on_one_Si": 22, "O_O_bonds": 0}, "structure_from_the_learned_potentials": {"cell_angstrom": [10.5, 10.5, 29.0], "elements": "O O O Si O Si O Si O O O Si Si O Si O Si O O Si O O O Si Si O O O Si Si O Si O Si O Si O Si O Si O O Si O Si O O O O Si O O O O O O O O O O Si O Si O Si O O O O O Si O O O O O Hf O Hf Hf Hf Hf O O O O Hf O O Hf O O Hf O O Hf O O Hf O O O Hf O O O O Hf O Hf Hf O O O Hf O Hf O Hf O Hf O O Hf O O O O O O O O O O Hf Hf O Hf O Hf O O Hf O O O O O O Y O Dy Dy O O O Dy O Dy Dy O O Dy Y", "tags": "00010110010111000001011011011100011010101001101101001010110000110101000111112111221121212222221222112111212122122211121211122221211211212212211211111111111111111111", "positions_angstrom": [[5.747, 2.725, 7.67], [1.735, 3.892, 5.701], [0.318, 4.396, 7.848], [6.41, 2.868, 9.172], [6.294, 5.914, 7.53], [5.223, 2.605, 11.99], [1.643, 10.033, 11.845], [0.259, 4.372, 6.22], [9.318, 0.576, 5.439], [7.6, 5.235, 12.16], [5.131, 6.697, 5.434], [5.446, 8.11, 14.554], [0.444, 4.928, 9.373], [1.05, 2.059, 12.302], [8.843, 1.992, 6.1], [10.344, 5.91, 5.817], [7.461, 5.685, 8.632], [9.013, 8.357, 6.079], [1.593, 8.544, 7.803], [6.345, 0.212, 10.595], [6.5, 4.325, 5.479], [5.544, 9.263, 9.989], [6.787, 7.345, 13.976], [5.953, 2.95, 6.081], [1.549, 7.821, 9.28], [5.294, 0.992, 11.562], [3.918, 0.04, 8.666], [9.637, 5.458, 10.19], [8.487, 6.039, 11.141], [4.199, 8.969, 9.032], [9.634, 3.344, 5.61], [9.035, 6.769, 6.281], [1.346, 0.962, 8.472], [1.397, 0.601, 13.007], [3.815, 3.014, 12.73], [6.416, 5.857, 5.9], [0.26, 8.368, 9.982], [2.049, 9.017, 6.321], [6.24, 2.849, 13.235], [10.226, 0.905, 8.502], [7.265, 6.519, 10.011], [4.352, 7.884, 7.773], [3.193, 3.701, 6.429], [1.518, 6.158, 9.311], [5.873, 4.73, 17.08], [0.735, 9.336, 5.463], [3.033, 8.264, 9.94], [5.034, 8.926, 13.186], [9.304, 1.963, 7.668], [1.906, 2.028, 16.757], [8.743, 6.346, 7.854], [9.842, 10.011, 7.776], [9.39, 5.843, 15.821], [4.4, 3.028, 5.516], [7.535, 9.92, 11.356], [3.531, 5.275, 6.91], [5.52, 3.304, 10.491], [2.558, 0.311, 14.085], [7.236, 1.981, 5.764], [2.794, 10.474, 6.428], [9.833, 9.723, 6.176], [7.792, 6.409, 5.326], [10.427, 2.418, 11.071], [2.16, 2.708, 15.303], [3.943, 6.858, 6.536], [10.042, 1.103, 10.124], [7.516, 4.09, 8.949], [8.737, 7.462, 11.849], [2.828, 7.73, 5.723], [3.059, 2.506, 7.551], [2.815, 0.906, 7.781], [6.879, 1.316, 9.507], [2.002, 8.137, 19.982], [9.471, 0.511, 19.514], [6.056, 0.812, 15.399], [4.073, 7.311, 14.814], [0.505, 5.634, 23.244], [9.051, 10.429, 16.536], [0.191, 9.711, 15.549], [0.561, 1.92, 19.626], [2.256, 8.298, 22.139], [7.504, 5.634, 23.244], [0.211, 8.633, 17.89], [8.78, 2.78, 15.442], [7.505, 6.886, 21.66], [4.427, 10.374, 18.756], [9.254, 8.297, 22.142], [1.43, 0.451, 16.685], [7.502, 4.162, 21.856], [5.751, 3.047, 22.146], [0.503, 9.413, 21.856], [9.252, 4.486, 23.671], [7.505, 0.382, 23.25], [7.502, 1.636, 21.668], [7.702, 7.847, 17.772], [0.504, 0.381, 23.25], [5.759, 9.735, 23.671], [2.254, 4.484, 23.674], [0.288, 6.57, 14.415], [2.019, 0.562, 19.536], [7.507, 9.415, 21.853], [8.048, 2.706, 17.939], [7.552, 6.584, 19.518], [5.968, 3.178, 16.542], [5.749, 1.678, 23.622], [10.431, 4.859, 13.395], [2.252, 6.926, 23.612], [0.48, 7.019, 19.348], [5.754, 6.929, 23.614], [4.003, 5.634, 23.242], [7.598, 1.5, 16.365], [4.0, 4.161, 21.854], [9.252, 9.733, 23.674], [9.256, 1.676, 23.622], [7.857, 7.217, 15.77], [9.168, 8.098, 19.984], [2.978, 6.508, 16.498], [2.251, 1.674, 23.625], [5.649, 8.977, 18.07], [5.751, 4.488, 23.668], [8.968, 9.474, 18.417], [5.731, 2.435, 19.91], [0.892, 7.654, 12.863], [2.252, 3.044, 22.149], [0.504, 6.886, 21.659], [4.004, 6.887, 21.658], [2.256, 9.732, 23.669], [1.518, 6.185, 17.862], [9.256, 6.927, 23.616], [7.128, 0.124, 18.302], [1.991, 5.594, 14.92], [0.504, 1.634, 21.667], [9.434, 8.215, 14.893], [6.082, 8.069, 19.796], [9.252, 3.046, 22.148], [3.829, 1.704, 19.467], [4.001, 1.635, 21.667], [5.757, 8.298, 22.14], [9.332, 5.7, 18.972], [4.006, 0.381, 23.249], [4.008, 9.414, 21.855], [9.293, 2.956, 20.09], [7.641, 1.737, 19.586], [0.504, 4.161, 21.857], [6.48, 5.197, 18.548], [1.6, 8.218, 15.468], [3.949, 8.018, 17.531], [0.714, 2.755, 17.654], [10.477, 0.108, 13.731], [2.378, 9.402, 18.268], [6.105, 8.617, 15.965], [9.508, 4.201, 17.276], [4.647, 2.26, 15.033], [2.276, 2.992, 20.046], [4.304, 5.122, 16.918], [3.367, 2.094, 17.472], [8.333, 3.733, 13.494], [0.783, 3.578, 10.267], [1.885, 3.887, 13.528], [10.045, 9.179, 11.731], [6.782, 5.569, 16.03], [9.08, 2.766, 11.783], [6.588, 8.003, 11.812], [2.753, 8.665, 13.403]]}, "structure_after_r2SCAN": {"cell_angstrom": [10.5, 10.5, 29.0], "elements": "O O O Si O Si O Si O O O Si Si O Si O Si O O Si O O O Si Si O O O Si Si O Si O Si O Si O Si O Si O O Si O Si O O O O Si O O O O O O O O O O Si O Si O Si O O O O O Si O O O O O Hf O Hf Hf Hf Hf O O O O Hf O O Hf O O Hf O O Hf O O Hf O O O Hf O O O O Hf O Hf Hf O O O Hf O Hf O Hf O Hf O O Hf O O O O O O O O O O Hf Hf O Hf O Hf O O Hf O O O O O O Y O Dy Dy O O O Dy O Dy Dy O O Dy Y", "tags": "00010110010111000001011011011100011010101001101101001010110000110101000111112111221121212222221222112111212122122211121211122221211211212212211211111111111111111111", "positions_angstrom": [[5.747, 2.725, 7.67], [1.735, 3.892, 5.701], [0.318, 4.396, 7.848], [6.417, 2.866, 9.155], [6.294, 5.914, 7.53], [5.128, 2.612, 11.867], [1.634, 10.13, 11.746], [0.259, 4.372, 6.22], [9.318, 0.576, 5.439], [7.471, 5.316, 12.055], [5.131, 6.697, 5.434], [5.279, 8.014, 14.355], [0.425, 4.947, 9.365], [0.908, 2.093, 12.262], [8.843, 1.992, 6.1], [10.344, 5.91, 5.817], [7.461, 5.685, 8.632], [9.013, 8.357, 6.079], [1.593, 8.544, 7.803], [6.328, 0.211, 10.565], [6.5, 4.325, 5.479], [5.553, 9.261, 9.94], [6.594, 7.183, 13.826], [5.953, 2.95, 6.081], [1.529, 7.84, 9.286], [5.229, 0.997, 11.461], [3.918, 0.04, 8.666], [9.6, 5.474, 10.138], [8.491, 6.07, 11.12], [4.187, 8.969, 9.025], [9.634, 3.344, 5.61], [9.035, 6.769, 6.281], [1.346, 0.962, 8.472], [1.442, 0.686, 12.934], [3.693, 3.039, 12.52], [6.416, 5.857, 5.9], [0.218, 8.413, 9.922], [2.049, 9.017, 6.321], [6.116, 2.856, 13.121], [10.226, 0.905, 8.502], [7.284, 6.583, 9.959], [4.352, 7.884, 7.773], [3.193, 3.701, 6.429], [1.502, 6.175, 9.334], [5.646, 4.62, 16.855], [0.735, 9.336, 5.463], [3.018, 8.27, 9.936], [4.933, 8.847, 12.988], [9.304, 1.963, 7.668], [1.6, 2.052, 16.452], [8.743, 6.346, 7.854], [9.842, 10.011, 7.776], [9.213, 5.731, 15.438], [4.4, 3.028, 5.516], [7.508, 9.921, 11.341], [3.531, 5.275, 6.91], [5.457, 3.322, 10.396], [2.758, 0.51, 13.85], [7.236, 1.981, 5.764], [2.794, 10.474, 6.428], [9.833, 9.723, 6.176], [7.792, 6.409, 5.326], [10.323, 2.444, 11.031], [1.806, 2.738, 14.997], [3.943, 6.858, 6.536], [10.009, 1.092, 10.111], [7.516, 4.09, 8.949], [8.758, 7.476, 11.849], [2.828, 7.73, 5.723], [3.059, 2.506, 7.551], [2.815, 0.906, 7.781], [6.892, 1.319, 9.49], [1.699, 8.157, 19.682], [9.182, 0.512, 19.244], [5.759, 0.683, 15.172], [3.884, 7.253, 14.583], [0.218, 5.634, 22.945], [8.726, 10.402, 16.299], [-0.082, 9.606, 15.484], [0.271, 1.927, 19.339], [1.969, 8.298, 21.841], [7.217, 5.635, 22.945], [-0.099, 8.67, 17.566], [8.531, 2.698, 15.224], [7.218, 6.887, 21.362], [4.147, 10.396, 18.442], [8.967, 8.298, 21.844], [1.195, 0.458, 16.382], [7.215, 4.163, 21.558], [5.464, 3.047, 21.847], [0.216, 9.413, 21.558], [8.966, 4.487, 23.373], [7.218, 0.382, 22.951], [7.215, 1.636, 21.37], [7.45, 7.792, 17.532], [0.217, 0.381, 22.952], [5.472, 9.735, 23.373], [1.967, 4.484, 23.375], [0.106, 6.582, 14.111], [1.737, 0.58, 19.224], [7.22, 9.416, 21.554], [7.729, 2.695, 17.662], [7.263, 6.539, 19.252], [5.645, 3.07, 16.317], [5.462, 1.679, 23.324], [10.294, 4.925, 13.023], [1.965, 6.927, 23.313], [0.198, 7.018, 19.074], [5.467, 6.93, 23.315], [3.716, 5.634, 22.943], [7.277, 1.456, 16.108], [3.714, 4.161, 21.555], [8.965, 9.733, 23.376], [8.968, 1.677, 23.324], [7.677, 7.104, 15.574], [8.898, 8.088, 19.704], [2.75, 6.495, 16.273], [1.964, 1.674, 23.326], [5.371, 8.973, 17.807], [5.464, 4.489, 23.369], [8.643, 9.474, 18.186], [5.438, 2.44, 19.614], [0.876, 7.704, 12.654], [1.965, 3.044, 21.85], [0.217, 6.886, 21.36], [3.717, 6.887, 21.36], [1.969, 9.732, 23.371], [1.264, 6.211, 17.606], [8.969, 6.928, 23.317], [6.831, 0.109, 18.061], [1.775, 5.613, 14.678], [0.217, 1.634, 21.368], [9.218, 8.161, 14.661], [5.804, 8.057, 19.513], [8.965, 3.046, 21.849], [3.539, 1.728, 19.158], [3.714, 1.635, 21.368], [5.47, 8.298, 21.841], [9.044, 5.711, 18.646], [3.719, 0.382, 22.951], [3.722, 9.414, 21.557], [9.008, 2.97, 19.784], [7.348, 1.743, 19.307], [0.217, 4.161, 21.558], [6.167, 5.132, 18.349], [1.441, 8.225, 15.303], [3.687, 8.021, 17.272], [0.403, 2.742, 17.36], [10.608, 0.053, 13.699], [2.122, 9.408, 17.983], [5.914, 8.523, 15.758], [9.182, 4.159, 16.993], [4.319, 2.102, 14.78], [1.983, 3.003, 19.74], [4.127, 5.142, 16.61], [3.067, 2.131, 17.152], [8.166, 3.777, 13.373], [0.735, 3.593, 10.26], [1.774, 3.979, 13.253], [10.022, 9.258, 11.67], [6.756, 5.356, 15.899], [8.936, 2.792, 11.658], [6.565, 7.966, 11.713], [2.659, 8.734, 13.289]]}, "notes_on_the_results": {"known_limit": "Where our DFT code holds a lanthanide's 4f shell in the core, it uses pslibrary's PAW files with an added f projector. That projector was set by agreement with VASP, so a repeat in VASP isn't wholly independent. "}, "run_times": ["melt and quench of 2 cells with the learned potential PET-MAD, 64 runs (164 atoms): 2,912 to 4,964 s each on 4 vCPUs (AMD EPYC, Intel Xeon).", "r²SCAN relaxation in our DFT code, 128 runs (164 atoms): 131 to 1,145 s each on 16 vCPUs (AMD EPYC, Intel Xeon).", "HSE06 single point in our DFT code, 4 runs (164 atoms): 548 to 1,209 s each on 16 vCPUs (AMD EPYC, Intel Xeon)."]}